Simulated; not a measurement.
{"material": "amorphous Hf₀.₉Ca₀.₁O₁.₉ on 4H-SiC", "family": "amorphous insulators on GaN and silicon carbide", "design": {"channel": "4H-SiC", "host": "Hf", "guest": "Ca", "share": 0.1, "nitrogen": 0}, "what": "one periodic stack of amorphous Hf₀.₉Ca₀.₁O₁.₉ and 4H-SiC(0001), with two interfaces", "formula": "Ca3Hf29C120H24O73Si120", "method": "Quenched from the melt with the learned potential PET-MAD, and partly relaxed in r²SCAN with the channel's inner planes held. The barriers use this stack's line-up, HSE06 edges for the channel, and dielectric-dependent PBE0 edges for the vibrating glass. The channel is two mirrored halves, whose backs are capped with hydrogen and face each other across a gap.", "check_against_measurements": {"summary": "Barriers for holes were compared with 18 photoemission values from three groups, mostly of simple oxides on GaN. A change of insulator within one group's values was 0.63 eV off, against 1.03 eV for predicting no change, but among the metal oxides alone it was hardly better than predicting no change. Barriers for electrons failed the same check (1.6 eV off, no better than no change), and oxynitrides, the interface's own dipole and the other properties are unchecked.", "properties": {"barrier for holes": {"bar": "missed, with an error in a change of 0.63 eV, where 0.5 was allowed and predicting no change gives 1.03", "least_change_taken_as_resolved": "0.65 eV"}}, "failed": {"barrier for electrons": "an error in a change of 1.63 eV, against a bar of 0.50 and 1.60 for predicting no change"}}, "known_limit": "Against 12 measured cases on GaN and SiC, ten of this method's conduction edges were within about 0.8 eV, as often high as low. MgO's was about 3 eV too low, and that of an oxide of Al and Ti 1.5 eV too high. So a change in the barrier for electrons between insulators was no better than predicting none.", "caveats": ["By our own rule, a cell is partly crystallised if its cations' strongest Bragg peak is over half a perfect crystal's. Glassy ones have 0.15 to 0.4 of it, and some lie between.", "The hybrid's gaps of these glasses can miss those of real films by about 2 eV either way. Silica's is 9.9 eV against a measured 8.9 (Afanas'ev and Stesmans, 2000), and MgO's barriers on GaN are 2.3 eV for holes and 0.1 for electrons, against a measured 1.2 and 2.8 (Supardan and colleagues, 2019)."], "against_photoemission": "This very pair wasn't compared. In the check's HfO₂ on 4H-SiC, the insulator's conduction edge over the channel's valence edge is 0.23 eV above one group's measured value, and the barrier for holes is 0.57 eV above one group's measured value. This design may miss by another amount.", "quench_ps": 13.8, "partly_crystallised": false, "strongest_bragg_peak_of_the_cations": 0.308, "barriers_ev": {"electrons": 1.245, "holes": 1.853}, "r2scan_gap_at_one_k_point_ev": 1.53, "largest_force_left_ev_angstrom": 0.055, "structure_from_learned_potential": {"lattice_angstrom": [[9.228, 5.328, 0.0], [-9.228, 5.328, 0.0], [0.0, 0.0, 44.032]], "sites_fractional": [["Si", 0.003, 0.5114, 0.6243], ["Si", 0.1716, 0.8351, 0.6228], ["Si", 0.0001, 0.002, 0.6149], ["Si", 0.1652, 0.3404, 0.6233], ["Si", 0.3356, 0.6696, 0.6224], ["Si", 0.3354, 0.1667, 0.6234], ["Si", 0.5, 0.4982, 0.6225], ["Si", 0.6639, 0.8335, 0.6249], ["Si", 0.4992, 0.0016, 0.6235], ["Si", 0.6676, 0.3402, 0.6241], ["Si", 0.8307, 0.6666, 0.624], ["Si", 0.8288, 0.1673, 0.6254], ["C", 0.1695, 0.6696, 0.6077], ["C", 0.3341, 0.0016, 0.6083], ["C", 0.1676, 0.1708, 0.6093], ["C", 0.3342, 0.5009, 0.608], ["C", 0.5021, 0.8365, 0.6084], ["C", 0.4992, 0.3329, 0.6081], ["C", 0.6666, 0.6689, 0.6095], ["C", 0.8317, 0.0015, 0.6095], ["C", 0.6663, 0.1701, 0.6097], ["C", 0.8346, 0.5049, 0.6085], ["C", 0.0, 0.8336, 0.6091], ["C", 0.9959, 0.3359, 0.6103], ["Si", 0.1673, 0.6669, 0.5653], ["Si", 0.3342, 0.0002, 0.5655], ["Si", 0.1676, 0.1682, 0.5649], ["Si", 0.3335, 0.5003, 0.5654], ["Si", 0.5002, 0.8336, 0.5657], ["Si", 0.5002, 0.3331, 0.5655], ["Si", 0.6662, 0.6667, 0.5659], ["Si", 0.8321, 0.0003, 0.5651], ["Si", 0.6668, 0.1678, 0.5662], ["Si", 0.8333, 0.5006, 0.5658], ["Si", 0.9996, 0.8322, 0.5649], ["Si", 0.9986, 0.3343, 0.5663], ["C", 0.1667, 0.5, 0.551], ["C", 0.3333, 0.8333, 0.551], ["C", 0.1667, 1.0, 0.551], ["C", 0.3333, 0.3333, 0.551], ["C", 0.5, 0.6667, 0.551], ["C", 0.5, 0.1667, 0.551], ["C", 0.6667, 0.5, 0.551], ["C", 0.8333, 0.8333, 0.551], ["C", 0.6667, 1.0, 0.551], ["C", 0.8333, 0.3333, 0.551], ["C", 0.0, 0.6667, 0.551], ["C", 0.0, 0.1667, 0.551], ["Si", 0.1667, 0.5, 0.508], ["Si", 0.3333, 0.8333, 0.508], ["Si", 0.1667, 1.0, 0.508], ["Si", 0.3333, 0.3333, 0.508], ["Si", 0.5, 0.6667, 0.508], ["Si", 0.5, 0.1667, 0.508], ["Si", 0.6667, 0.5, 0.508], ["Si", 0.8333, 0.8333, 0.508], ["Si", 0.6667, 1.0, 0.508], ["Si", 0.8333, 0.3333, 0.508], ["Si", 0.0, 0.6667, 0.508], ["Si", 0.0, 0.1667, 0.508], ["C", 0.1667, 0.6667, 0.4937], ["C", 0.3333, 0.0, 0.4937], ["C", 0.1667, 0.1667, 0.4937], ["C", 0.3333, 0.5, 0.4937], ["C", 0.5, 0.8333, 0.4937], ["C", 0.5, 0.3333, 0.4937], ["C", 0.6667, 0.6667, 0.4937], ["C", 0.8333, 0.0, 0.4937], ["C", 0.6667, 0.1667, 0.4937], ["C", 0.8333, 0.5, 0.4937], ["C", 0.0, 0.8333, 0.4937], ["C", 0.0, 0.3333, 0.4937], ["Si", 0.1667, 0.6667, 0.4508], ["Si", 0.3333, 0.0, 0.4508], ["Si", 0.1667, 0.1667, 0.4508], ["Si", 0.3333, 0.5, 0.4508], ["Si", 0.5, 0.8333, 0.4508], ["Si", 0.5, 0.3333, 0.4508], ["Si", 0.6667, 0.6667, 0.4508], ["Si", 0.8333, 0.0, 0.4508], ["Si", 0.6667, 0.1667, 0.4508], ["Si", 0.8333, 0.5, 0.4508], ["Si", 0.0, 0.8333, 0.4508], ["Si", 0.0, 0.3333, 0.4508], ["C", 1.0, 0.5, 0.4366], ["C", 0.1667, 0.8333, 0.4366], ["C", 0.0, 0.0, 0.4366], ["C", 0.1667, 0.3333, 0.4366], ["C", 0.3333, 0.6667, 0.4366], ["C", 0.3333, 0.1667, 0.4366], ["C", 0.5, 0.5, 0.4366], ["C", 0.6667, 0.8333, 0.4366], ["C", 0.5, 1.0, 0.4366], ["C", 0.6667, 0.3333, 0.4366], ["C", 0.8333, 0.6667, 0.4366], ["C", 0.8333, 0.1667, 0.4366], ["Si", 1.0, 0.5, 0.3936], ["Si", 0.1667, 0.8333, 0.3936], ["Si", 0.0, 0.0, 0.3936], ["Si", 0.1667, 0.3333, 0.3936], ["Si", 0.3333, 0.6667, 0.3936], ["Si", 0.3333, 0.1667, 0.3936], ["Si", 0.5, 0.5, 0.3936], ["Si", 0.6667, 0.8333, 0.3936], ["Si", 0.5, 1.0, 0.3936], ["Si", 0.6667, 0.3333, 0.3936], ["Si", 0.8333, 0.6667, 0.3936], ["Si", 0.8333, 0.1667, 0.3936], ["C", 0.1667, 0.6667, 0.3793], ["C", 0.3333, 0.0, 0.3793], ["C", 0.1667, 0.1667, 0.3793], ["C", 0.3333, 0.5, 0.3793], ["C", 0.5, 0.8333, 0.3793], ["C", 0.5, 0.3333, 0.3793], ["C", 0.6667, 0.6667, 0.3793], ["C", 0.8333, 0.0, 0.3793], ["C", 0.6667, 0.1667, 0.3793], ["C", 0.8333, 0.5, 0.3793], ["C", 0.0, 0.8333, 0.3793], ["C", 0.0, 0.3333, 0.3793], ["H", 0.1667, 0.6667, 0.355], ["H", 0.3333, 0.0, 0.355], ["H", 0.1667, 0.1667, 0.355], ["H", 0.3333, 0.5, 0.355], ["H", 0.5, 0.8333, 0.355], ["H", 0.5, 0.3333, 0.355], ["H", 0.6667, 0.6667, 0.355], ["H", 0.8333, 0.0, 0.355], ["H", 0.6667, 0.1667, 0.355], ["H", 0.8333, 0.5, 0.355], ["H", 0.0, 0.8333, 0.355], ["H", 0.0, 0.3333, 0.355], ["Si", 0.9998, 0.5076, 0.9985], ["Si", 0.1668, 0.8341, 0.9995], ["Si", 0.0044, 0.0031, 0.9999], ["Si", 0.1751, 0.3353, 0.999], ["Si", 0.3346, 0.6643, 0.9988], ["Si", 0.3407, 0.1673, 0.0005], ["Si", 0.5034, 0.5027, 0.0004], ["Si", 0.6654, 0.8325, 0.0005], ["Si", 0.4919, 0.9898, 0.9996], ["Si", 0.6673, 0.3377, 0.9987], ["Si", 0.8312, 0.6709, 0.9996], ["Si", 0.8337, 0.1671, 0.0071], ["C", 0.1687, 0.6678, 0.0136], ["C", 0.3327, 0.9989, 0.0149], ["C", 0.1713, 0.1685, 0.014], ["C", 0.3345, 0.4999, 0.0146], ["C", 0.4996, 0.8306, 0.0146], ["C", 0.5029, 0.335, 0.0146], ["C", 0.6676, 0.6689, 0.0151], ["C", 0.8353, 0.0008, 0.0144], ["C", 0.6641, 0.1652, 0.0123], ["C", 0.8325, 0.5023, 0.0138], ["C", 0.0003, 0.8349, 0.014], ["C", 0.0031, 0.3365, 0.0117], ["Si", 0.1672, 0.6673, 0.0566], ["Si", 0.3326, 0.9992, 0.0573], ["Si", 0.1683, 0.1672, 0.057], ["Si", 0.3337, 0.5, 0.0571], ["Si", 0.499, 0.8319, 0.0571], ["Si", 0.5006, 0.334, 0.0571], ["Si", 0.6666, 0.6666, 0.0574], ["Si", 0.8336, 0.9995, 0.0579], ["Si", 0.6654, 0.1663, 0.0573], ["Si", 0.833, 0.5011, 0.0567], ["Si", 0.0004, 0.8335, 0.0569], ["Si", 0.0015, 0.3349, 0.0571], ["C", 0.1667, 0.5, 0.0714], ["C", 0.3333, 0.8333, 0.0714], ["C", 0.1667, 1.0, 0.0714], ["C", 0.3333, 0.3333, 0.0714], ["C", 0.5, 0.6667, 0.0714], ["C", 0.5, 0.1667, 0.0714], ["C", 0.6667, 0.5, 0.0714], ["C", 0.8333, 0.8333, 0.0714], ["C", 0.6667, 1.0, 0.0714], ["C", 0.8333, 0.3333, 0.0714], ["C", 0.0, 0.6667, 0.0714], ["C", 0.0, 0.1667, 0.0714], ["Si", 0.1667, 0.5, 0.1144], ["Si", 0.3333, 0.8333, 0.1144], ["Si", 0.1667, 1.0, 0.1144], ["Si", 0.3333, 0.3333, 0.1144], ["Si", 0.5, 0.6667, 0.1144], ["Si", 0.5, 0.1667, 0.1144], ["Si", 0.6667, 0.5, 0.1144], ["Si", 0.8333, 0.8333, 0.1144], ["Si", 0.6667, 1.0, 0.1144], ["Si", 0.8333, 0.3333, 0.1144], ["Si", 0.0, 0.6667, 0.1144], ["Si", 0.0, 0.1667, 0.1144], ["C", 0.1667, 0.6667, 0.1287], ["C", 0.3333, 0.0, 0.1287], ["C", 0.1667, 0.1667, 0.1287], ["C", 0.3333, 0.5, 0.1287], ["C", 0.5, 0.8333, 0.1287], ["C", 0.5, 0.3333, 0.1287], ["C", 0.6667, 0.6667, 0.1287], ["C", 0.8333, 0.0, 0.1287], ["C", 0.6667, 0.1667, 0.1287], ["C", 0.8333, 0.5, 0.1287], ["C", 0.0, 0.8333, 0.1287], ["C", 0.0, 0.3333, 0.1287], ["Si", 0.1667, 0.6667, 0.1716], ["Si", 0.3333, 0.0, 0.1716], ["Si", 0.1667, 0.1667, 0.1716], ["Si", 0.3333, 0.5, 0.1716], ["Si", 0.5, 0.8333, 0.1716], ["Si", 0.5, 0.3333, 0.1716], ["Si", 0.6667, 0.6667, 0.1716], ["Si", 0.8333, 0.0, 0.1716], ["Si", 0.6667, 0.1667, 0.1716], ["Si", 0.8333, 0.5, 0.1716], ["Si", 0.0, 0.8333, 0.1716], ["Si", 0.0, 0.3333, 0.1716], ["C", 1.0, 0.5, 0.1857], ["C", 0.1667, 0.8333, 0.1857], ["C", 0.0, 0.0, 0.1857], ["C", 0.1667, 0.3333, 0.1857], ["C", 0.3333, 0.6667, 0.1857], ["C", 0.3333, 0.1667, 0.1857], ["C", 0.5, 0.5, 0.1857], ["C", 0.6667, 0.8333, 0.1857], ["C", 0.5, 1.0, 0.1857], ["C", 0.6667, 0.3333, 0.1857], ["C", 0.8333, 0.6667, 0.1857], ["C", 0.8333, 0.1667, 0.1857], ["Si", 1.0, 0.5, 0.2287], ["Si", 0.1667, 0.8333, 0.2287], ["Si", 0.0, 0.0, 0.2287], ["Si", 0.1667, 0.3333, 0.2287], ["Si", 0.3333, 0.6667, 0.2287], ["Si", 0.3333, 0.1667, 0.2287], ["Si", 0.5, 0.5, 0.2287], ["Si", 0.6667, 0.8333, 0.2287], ["Si", 0.5, 1.0, 0.2287], ["Si", 0.6667, 0.3333, 0.2287], ["Si", 0.8333, 0.6667, 0.2287], ["Si", 0.8333, 0.1667, 0.2287], ["C", 0.1667, 0.6667, 0.2431], ["C", 0.3333, 0.0, 0.2431], ["C", 0.1667, 0.1667, 0.2431], ["C", 0.3333, 0.5, 0.2431], ["C", 0.5, 0.8333, 0.2431], ["C", 0.5, 0.3333, 0.2431], ["C", 0.6667, 0.6667, 0.2431], ["C", 0.8333, 0.0, 0.2431], ["C", 0.6667, 0.1667, 0.2431], ["C", 0.8333, 0.5, 0.2431], ["C", 0.0, 0.8333, 0.2431], ["C", 0.0, 0.3333, 0.2431], ["H", 0.1667, 0.6667, 0.2674], ["H", 0.3333, 0.0, 0.2674], ["H", 0.1667, 0.1667, 0.2674], ["H", 0.3333, 0.5, 0.2674], ["H", 0.5, 0.8333, 0.2674], ["H", 0.5, 0.3333, 0.2674], ["H", 0.6667, 0.6667, 0.2674], ["H", 0.8333, 0.0, 0.2674], ["H", 0.6667, 0.1667, 0.2674], ["H", 0.8333, 0.5, 0.2674], ["H", 0.0, 0.8333, 0.2674], ["H", 0.0, 0.3333, 0.2674], ["O", 0.9801, 0.2117, 0.7367], ["O", 0.0593, 0.8056, 0.8511], ["Hf", 0.0752, 0.9698, 0.8757], ["Hf", 0.2925, 0.1291, 0.7036], ["O", 0.8209, 0.0463, 0.7953], ["Hf", 0.2608, 0.558, 0.7993], ["O", 0.1937, 0.3365, 0.9615], ["O", 0.4085, 0.8286, 0.8939], ["O", 0.2837, 0.312, 0.7074], ["O", 0.2678, 0.756, 0.831], ["O", 0.4994, 0.4653, 0.8343], ["O", 0.1104, 0.7127, 0.7319], ["O", 0.4377, 0.2332, 0.794], ["O", 0.0103, 0.538, 0.6609], ["Hf", 0.6291, 0.9791, 0.6896], ["O", 0.992, 0.5238, 0.9623], ["O", 0.6678, 0.8491, 0.6618], ["O", 0.5035, 0.4948, 0.66], ["O", 0.4573, 0.8177, 0.7194], ["O", 0.6713, 0.1404, 0.7205], ["Hf", 0.4635, 0.9283, 0.812], ["Hf", 0.3286, 0.9071, 0.9278], ["O", 0.2562, 0.1364, 0.8442], ["Hf", 0.3144, 0.8428, 0.7452], ["Hf", 0.3647, 0.5147, 0.9327], ["O", 0.9453, 0.0154, 0.8501], ["O", 0.0204, 0.4872, 0.8578], ["O", 0.8903, 0.6521, 0.7935], ["Hf", 0.606, 0.0113, 0.8809], ["O", 0.7273, 0.9236, 0.7337], ["Hf", 0.2151, 0.6469, 0.8734], ["O", 0.1605, 0.8308, 0.9622], ["O", 0.3691, 0.52, 0.7663], ["O", 0.3525, 0.1641, 0.9632], ["O", 0.832, 0.6684, 0.662], ["Hf", 0.5511, 0.7202, 0.7465], ["Hf", 0.7868, 0.1233, 0.7568], ["O", 0.5006, 0.9981, 0.6607], ["O", 0.0985, 0.9425, 0.7029], ["O", 0.9305, 0.8227, 0.9087], ["Hf", 0.3398, 0.5115, 0.6853], ["O", 0.8301, 0.5041, 0.9068], ["Hf", 0.9678, 0.6574, 0.9332], ["Hf", 0.4787, 0.2576, 0.8416], ["O", 0.5761, 0.0627, 0.7781], ["O", 0.0966, 0.5872, 0.7859], ["Hf", 0.1932, 0.3376, 0.7443], ["O", 0.1984, 0.1439, 0.7519], ["Hf", 0.0113, 0.7157, 0.6903], ["O", 0.732, 0.7081, 0.8408], ["O", 0.0735, 0.1438, 0.8995], ["O", 0.1712, 0.3155, 0.7969], ["Hf", 0.5365, 0.6499, 0.8575], ["Hf", 0.0973, 0.7689, 0.8095], ["Hf", 0.1779, 0.1549, 0.9358], ["O", 0.6772, 0.8415, 0.9642], ["Hf", 0.744, 0.8018, 0.9256], ["O", 0.5235, 0.306, 0.7146], ["Hf", 0.8972, 0.5442, 0.7526], ["O", 0.1949, 0.492, 0.7173], ["O", 0.8302, 0.6858, 0.9624], ["O", 0.5101, 0.5108, 0.9639], ["O", 0.8489, 0.6907, 0.7248], ["O", 0.7246, 0.9453, 0.9029], ["O", 0.3294, 0.1581, 0.6599], ["O", 0.1681, 0.3558, 0.6599], ["O", 0.1473, 0.7247, 0.9082], ["O", 0.8067, 0.3261, 0.7635], ["O", 0.7883, 0.2137, 0.8744], ["Ca", 0.0237, 0.259, 0.8643], ["O", 0.576, 0.8597, 0.8428], ["O", 0.2787, 0.9186, 0.7878], ["O", 0.164, 0.8286, 0.6591], ["O", 0.4629, 0.962, 0.964], ["O", 0.4103, 0.7626, 0.7789], ["O", 0.8519, 0.4786, 0.709], ["O", 0.5817, 0.3293, 0.8822], ["O", 0.0345, 0.9393, 0.7962], ["O", 0.337, 0.6489, 0.962], ["O", 0.6597, 0.3356, 0.962], ["O", 0.6686, 0.4581, 0.7626], ["Hf", 0.577, 0.2351, 0.7518], ["Hf", 0.6649, 0.4954, 0.6935], ["O", 0.7046, 0.3991, 0.8286], ["O", 0.3697, 0.3311, 0.9185], ["O", 0.8123, 0.1482, 0.6627], ["O", 0.5584, 0.6404, 0.9041], ["Hf", 0.2164, 0.1493, 0.7966], ["Ca", 0.9495, 0.9289, 0.7381], ["Ca", 0.9597, 0.3484, 0.6915], ["O", 0.5062, 0.0765, 0.845], ["O", 0.5365, 0.5912, 0.7131], ["O", 0.2361, 0.5046, 0.8993], ["O", 0.52, 0.0945, 0.9129], ["Hf", 0.8409, 0.8953, 0.8146], ["O", 0.3435, 0.6645, 0.6591], ["O", 0.2343, 0.0219, 0.9108], ["O", 0.6698, 0.3646, 0.6604], ["Hf", 0.8076, 0.4052, 0.8677], ["Hf", 0.5269, 0.2792, 0.9264], ["Hf", 0.6722, 0.5454, 0.8028], ["O", 0.3831, 0.043, 0.7326], ["O", 0.3286, 0.5685, 0.8428], ["O", 0.0097, 0.0191, 0.9632], ["O", 0.6742, 0.7284, 0.7838]]}, "structure_after_r2scan": {"lattice_angstrom": [[9.228, 5.328, 0.0], [-9.228, 5.328, 0.0], [0.0, 0.0, 44.032]], "sites_fractional": [["Si", 0.0018, 0.5084, 0.6239], ["Si", 0.1698, 0.8327, 0.6224], ["Si", 0.9993, 0.0004, 0.6152], ["Si", 0.1646, 0.3385, 0.6229], ["Si", 0.3345, 0.6673, 0.6221], ["Si", 0.3339, 0.1646, 0.6232], ["Si", 0.4986, 0.4963, 0.6223], ["Si", 0.663, 0.8314, 0.6241], ["Si", 0.498, 0.9992, 0.6232], ["Si", 0.6662, 0.3379, 0.6237], ["Si", 0.8296, 0.6644, 0.6234], ["Si", 0.8276, 0.1646, 0.6248], ["C", 0.1686, 0.6677, 0.6076], ["C", 0.333, 0.9997, 0.6082], ["C", 0.1667, 0.1691, 0.6091], ["C", 0.3335, 0.4994, 0.6077], ["C", 0.5007, 0.8346, 0.6081], ["C", 0.4978, 0.3311, 0.608], ["C", 0.6653, 0.6666, 0.6092], ["C", 0.8311, 0.9996, 0.609], ["C", 0.6651, 0.1682, 0.6095], ["C", 0.8336, 0.5025, 0.6083], ["C", 0.9988, 0.8322, 0.6088], ["C", 0.9951, 0.3338, 0.61], ["Si", 0.1674, 0.6667, 0.5654], ["Si", 0.3341, 0.9998, 0.5655], ["Si", 0.1673, 0.1678, 0.5649], ["Si", 0.3334, 0.5, 0.5653], ["Si", 0.4998, 0.8332, 0.5656], ["Si", 0.4998, 0.3325, 0.5655], ["Si", 0.6659, 0.6662, 0.5658], ["Si", 0.8322, 0.9999, 0.565], ["Si", 0.6666, 0.1676, 0.5662], ["Si", 0.8331, 0.5001, 0.5657], ["Si", 0.9995, 0.8321, 0.5648], ["Si", 0.9984, 0.3339, 0.5663], ["C", 0.1667, 0.5, 0.551], ["C", 0.3333, 0.8333, 0.551], ["C", 0.1667, 1.0, 0.551], ["C", 0.3333, 0.3333, 0.551], ["C", 0.5, 0.6667, 0.551], ["C", 0.5, 0.1667, 0.551], ["C", 0.6667, 0.5, 0.551], ["C", 0.8333, 0.8333, 0.551], ["C", 0.6667, 1.0, 0.551], ["C", 0.8333, 0.3333, 0.551], ["C", 0.0, 0.6667, 0.551], ["C", 0.0, 0.1667, 0.551], ["Si", 0.1667, 0.5, 0.508], ["Si", 0.3333, 0.8333, 0.508], ["Si", 0.1667, 1.0, 0.508], ["Si", 0.3333, 0.3333, 0.508], ["Si", 0.5, 0.6667, 0.508], ["Si", 0.5, 0.1667, 0.508], ["Si", 0.6667, 0.5, 0.508], ["Si", 0.8333, 0.8333, 0.508], ["Si", 0.6667, 1.0, 0.508], ["Si", 0.8333, 0.3333, 0.508], ["Si", 0.0, 0.6667, 0.508], ["Si", 0.0, 0.1667, 0.508], ["C", 0.1667, 0.6667, 0.4937], ["C", 0.3333, 0.0, 0.4937], ["C", 0.1667, 0.1667, 0.4937], ["C", 0.3333, 0.5, 0.4937], ["C", 0.5, 0.8333, 0.4937], ["C", 0.5, 0.3333, 0.4937], ["C", 0.6667, 0.6667, 0.4937], ["C", 0.8333, 0.0, 0.4937], ["C", 0.6667, 0.1667, 0.4937], ["C", 0.8333, 0.5, 0.4937], ["C", 0.0, 0.8333, 0.4937], ["C", 0.0, 0.3333, 0.4937], ["Si", 0.1667, 0.6667, 0.4508], ["Si", 0.3333, 0.0, 0.4508], ["Si", 0.1667, 0.1667, 0.4508], ["Si", 0.3333, 0.5, 0.4508], ["Si", 0.5, 0.8333, 0.4508], ["Si", 0.5, 0.3333, 0.4508], ["Si", 0.6667, 0.6667, 0.4508], ["Si", 0.8333, 0.0, 0.4508], ["Si", 0.6667, 0.1667, 0.4508], ["Si", 0.8333, 0.5, 0.4508], ["Si", 0.0, 0.8333, 0.4508], ["Si", 0.0, 0.3333, 0.4508], ["C", 1.0, 0.5, 0.4366], ["C", 0.1667, 0.8333, 0.4366], ["C", 0.0, 0.0, 0.4366], ["C", 0.1667, 0.3333, 0.4366], ["C", 0.3333, 0.6667, 0.4366], ["C", 0.3333, 0.1667, 0.4366], ["C", 0.5, 0.5, 0.4366], ["C", 0.6667, 0.8333, 0.4366], ["C", 0.5, 1.0, 0.4366], ["C", 0.6667, 0.3333, 0.4366], ["C", 0.8333, 0.6667, 0.4366], ["C", 0.8333, 0.1667, 0.4366], ["Si", 1.0, 0.5, 0.3936], ["Si", 0.1667, 0.8333, 0.3936], ["Si", 0.0, 0.0, 0.3936], ["Si", 0.1667, 0.3333, 0.3936], ["Si", 0.3333, 0.6667, 0.3936], ["Si", 0.3333, 0.1667, 0.3936], ["Si", 0.5, 0.5, 0.3936], ["Si", 0.6667, 0.8333, 0.3936], ["Si", 0.5, 1.0, 0.3936], ["Si", 0.6667, 0.3333, 0.3936], ["Si", 0.8333, 0.6667, 0.3936], ["Si", 0.8333, 0.1667, 0.3936], ["C", 0.1667, 0.6667, 0.3793], ["C", 0.3333, 0.0, 0.3793], ["C", 0.1667, 0.1667, 0.3793], ["C", 0.3333, 0.5, 0.3793], ["C", 0.5, 0.8333, 0.3793], ["C", 0.5, 0.3333, 0.3793], ["C", 0.6667, 0.6667, 0.3793], ["C", 0.8333, 0.0, 0.3793], ["C", 0.6667, 0.1667, 0.3793], ["C", 0.8333, 0.5, 0.3793], ["C", 0.0, 0.8333, 0.3793], ["C", 0.0, 0.3333, 0.3793], ["H", 0.1667, 0.6667, 0.355], ["H", 0.3333, 0.0, 0.355], ["H", 0.1667, 0.1667, 0.355], ["H", 0.3333, 0.5, 0.355], ["H", 0.5, 0.8333, 0.355], ["H", 0.5, 0.3333, 0.355], ["H", 0.6667, 0.6667, 0.355], ["H", 0.8333, 0.0, 0.355], ["H", 0.6667, 0.1667, 0.355], ["H", 0.8333, 0.5, 0.355], ["H", 0.0, 0.8333, 0.355], ["H", 0.0, 0.3333, 0.355], ["Si", 0.9993, 0.5051, 0.9982], ["Si", 0.1662, 0.8322, 0.9992], ["Si", 0.0031, 0.0013, 0.9996], ["Si", 0.174, 0.3337, 0.9986], ["Si", 0.3342, 0.6634, 0.9983], ["Si", 0.3399, 0.1655, 0.0003], ["Si", 0.5035, 0.5016, 0.9999], ["Si", 0.6654, 0.832, 0.0002], ["Si", 0.4922, 0.9892, 0.9994], ["Si", 0.6668, 0.3353, 0.9983], ["Si", 0.8309, 0.6692, 0.9993], ["Si", 0.8332, 0.1659, 0.0066], ["C", 0.1683, 0.6663, 0.0133], ["C", 0.3323, 0.9975, 0.0147], ["C", 0.1704, 0.1669, 0.0137], ["C", 0.3344, 0.4989, 0.0141], ["C", 0.4994, 0.8296, 0.0143], ["C", 0.5025, 0.3338, 0.0143], ["C", 0.6674, 0.6679, 0.0148], ["C", 0.8348, 0.9999, 0.0143], ["C", 0.6639, 0.164, 0.0124], ["C", 0.8323, 0.5008, 0.0134], ["C", 0.9999, 0.8335, 0.0137], ["C", 0.0029, 0.3352, 0.0116], ["Si", 0.1671, 0.667, 0.0564], ["Si", 0.3324, 0.9988, 0.0571], ["Si", 0.1682, 0.1669, 0.0568], ["Si", 0.3337, 0.4998, 0.0568], ["Si", 0.4989, 0.8316, 0.0569], ["Si", 0.5005, 0.3339, 0.0569], ["Si", 0.6664, 0.6664, 0.0571], ["Si", 0.8334, 0.9993, 0.0578], ["Si", 0.6653, 0.1659, 0.0572], ["Si", 0.8328, 0.5008, 0.0565], ["Si", 0.0003, 0.8333, 0.0567], ["Si", 0.0013, 0.3344, 0.0571], ["C", 0.1667, 0.5, 0.0714], ["C", 0.3333, 0.8333, 0.0714], ["C", 0.1667, 1.0, 0.0714], ["C", 0.3333, 0.3333, 0.0714], ["C", 0.5, 0.6667, 0.0714], ["C", 0.5, 0.1667, 0.0714], ["C", 0.6667, 0.5, 0.0714], ["C", 0.8333, 0.8333, 0.0714], ["C", 0.6667, 1.0, 0.0714], ["C", 0.8333, 0.3333, 0.0714], ["C", 0.0, 0.6667, 0.0714], ["C", 0.0, 0.1667, 0.0714], ["Si", 0.1667, 0.5, 0.1144], ["Si", 0.3333, 0.8333, 0.1144], ["Si", 0.1667, 1.0, 0.1144], ["Si", 0.3333, 0.3333, 0.1144], ["Si", 0.5, 0.6667, 0.1144], ["Si", 0.5, 0.1667, 0.1144], ["Si", 0.6667, 0.5, 0.1144], ["Si", 0.8333, 0.8333, 0.1144], ["Si", 0.6667, 1.0, 0.1144], ["Si", 0.8333, 0.3333, 0.1144], ["Si", 0.0, 0.6667, 0.1144], ["Si", 0.0, 0.1667, 0.1144], ["C", 0.1667, 0.6667, 0.1287], ["C", 0.3333, 0.0, 0.1287], ["C", 0.1667, 0.1667, 0.1287], ["C", 0.3333, 0.5, 0.1287], ["C", 0.5, 0.8333, 0.1287], ["C", 0.5, 0.3333, 0.1287], ["C", 0.6667, 0.6667, 0.1287], ["C", 0.8333, 0.0, 0.1287], ["C", 0.6667, 0.1667, 0.1287], ["C", 0.8333, 0.5, 0.1287], ["C", 0.0, 0.8333, 0.1287], ["C", 0.0, 0.3333, 0.1287], ["Si", 0.1667, 0.6667, 0.1716], ["Si", 0.3333, 0.0, 0.1716], ["Si", 0.1667, 0.1667, 0.1716], ["Si", 0.3333, 0.5, 0.1716], ["Si", 0.5, 0.8333, 0.1716], ["Si", 0.5, 0.3333, 0.1716], ["Si", 0.6667, 0.6667, 0.1716], ["Si", 0.8333, 0.0, 0.1716], ["Si", 0.6667, 0.1667, 0.1716], ["Si", 0.8333, 0.5, 0.1716], ["Si", 0.0, 0.8333, 0.1716], ["Si", 0.0, 0.3333, 0.1716], ["C", 1.0, 0.5, 0.1857], ["C", 0.1667, 0.8333, 0.1857], ["C", 0.0, 0.0, 0.1857], ["C", 0.1667, 0.3333, 0.1857], ["C", 0.3333, 0.6667, 0.1857], ["C", 0.3333, 0.1667, 0.1857], ["C", 0.5, 0.5, 0.1857], ["C", 0.6667, 0.8333, 0.1857], ["C", 0.5, 1.0, 0.1857], ["C", 0.6667, 0.3333, 0.1857], ["C", 0.8333, 0.6667, 0.1857], ["C", 0.8333, 0.1667, 0.1857], ["Si", 1.0, 0.5, 0.2287], ["Si", 0.1667, 0.8333, 0.2287], ["Si", 0.0, 0.0, 0.2287], ["Si", 0.1667, 0.3333, 0.2287], ["Si", 0.3333, 0.6667, 0.2287], ["Si", 0.3333, 0.1667, 0.2287], ["Si", 0.5, 0.5, 0.2287], ["Si", 0.6667, 0.8333, 0.2287], ["Si", 0.5, 1.0, 0.2287], ["Si", 0.6667, 0.3333, 0.2287], ["Si", 0.8333, 0.6667, 0.2287], ["Si", 0.8333, 0.1667, 0.2287], ["C", 0.1667, 0.6667, 0.2431], ["C", 0.3333, 0.0, 0.2431], ["C", 0.1667, 0.1667, 0.2431], ["C", 0.3333, 0.5, 0.2431], ["C", 0.5, 0.8333, 0.2431], ["C", 0.5, 0.3333, 0.2431], ["C", 0.6667, 0.6667, 0.2431], ["C", 0.8333, 0.0, 0.2431], ["C", 0.6667, 0.1667, 0.2431], ["C", 0.8333, 0.5, 0.2431], ["C", 0.0, 0.8333, 0.2431], ["C", 0.0, 0.3333, 0.2431], ["H", 0.1667, 0.6667, 0.2674], ["H", 0.3333, 0.0, 0.2674], ["H", 0.1667, 0.1667, 0.2674], ["H", 0.3333, 0.5, 0.2674], ["H", 0.5, 0.8333, 0.2674], ["H", 0.5, 0.3333, 0.2674], ["H", 0.6667, 0.6667, 0.2674], ["H", 0.8333, 0.0, 0.2674], ["H", 0.6667, 0.1667, 0.2674], ["H", 0.8333, 0.5, 0.2674], ["H", 0.0, 0.8333, 0.2674], ["H", 0.0, 0.3333, 0.2674], ["O", 0.9779, 0.2004, 0.7352], ["O", 0.0586, 0.8018, 0.8502], ["Hf", 0.0744, 0.963, 0.876], ["Hf", 0.2905, 0.1243, 0.7036], ["O", 0.8249, 0.0347, 0.7932], ["Hf", 0.2596, 0.5506, 0.7992], ["O", 0.192, 0.3334, 0.961], ["O", 0.4067, 0.8216, 0.8935], ["O", 0.281, 0.3072, 0.7069], ["O", 0.2657, 0.7468, 0.8305], ["O", 0.498, 0.4581, 0.8341], ["O", 0.1082, 0.7079, 0.7313], ["O", 0.4371, 0.2255, 0.794], ["O", 0.0083, 0.5326, 0.6604], ["Hf", 0.6264, 0.972, 0.6889], ["O", 0.9919, 0.5177, 0.9618], ["O", 0.6662, 0.8446, 0.6609], ["O", 0.5005, 0.4917, 0.6597], ["O", 0.4522, 0.8068, 0.7186], ["O", 0.6707, 0.1348, 0.7197], ["Hf", 0.4617, 0.9214, 0.8118], ["Hf", 0.3286, 0.9007, 0.9278], ["O", 0.2558, 0.1285, 0.8438], ["Hf", 0.3119, 0.8345, 0.7449], ["Hf", 0.3637, 0.5106, 0.9327], ["O", 0.9507, 0.0115, 0.8488], ["O", 0.0196, 0.481, 0.8569], ["O", 0.8888, 0.6447, 0.7931], ["Hf", 0.6039, 0.004, 0.8804], ["O", 0.724, 0.9175, 0.7322], ["Hf", 0.2134, 0.64, 0.8733], ["O", 0.1595, 0.8271, 0.9618], ["O", 0.3674, 0.5143, 0.7654], ["O", 0.3509, 0.161, 0.9628], ["O", 0.8306, 0.665, 0.6613], ["Hf", 0.5499, 0.7141, 0.7465], ["Hf", 0.7858, 0.1151, 0.7559], ["O", 0.4985, 0.9931, 0.6603], ["O", 0.0958, 0.9393, 0.7021], ["O", 0.9271, 0.8144, 0.9079], ["Hf", 0.3375, 0.5085, 0.6855], ["O", 0.8334, 0.5003, 0.9063], ["Hf", 0.9677, 0.6519, 0.9333], ["Hf", 0.477, 0.2509, 0.8419], ["O", 0.5758, 0.0538, 0.7774], ["O", 0.097, 0.5805, 0.7848], ["Hf", 0.19, 0.3298, 0.7441], ["O", 0.2015, 0.1393, 0.7515], ["Hf", 0.0083, 0.7103, 0.6896], ["O", 0.7291, 0.7008, 0.84], ["O", 0.0721, 0.1366, 0.8993], ["O", 0.1701, 0.3087, 0.796], ["Hf", 0.5366, 0.6439, 0.8578], ["Hf", 0.096, 0.7611, 0.809], ["Hf", 0.1762, 0.1506, 0.9358], ["O", 0.6764, 0.8405, 0.9637], ["Hf", 0.7427, 0.795, 0.9259], ["O", 0.522, 0.2998, 0.7143], ["Hf", 0.8957, 0.5374, 0.7522], ["O", 0.1888, 0.4836, 0.7172], ["O", 0.829, 0.6813, 0.962], ["O", 0.5106, 0.5082, 0.9633], ["O", 0.8443, 0.6841, 0.7238], ["O", 0.7229, 0.9335, 0.9011], ["O", 0.326, 0.1546, 0.6597], ["O", 0.1676, 0.3539, 0.6595], ["O", 0.1453, 0.7207, 0.9074], ["O", 0.8076, 0.3194, 0.7618], ["O", 0.7859, 0.205, 0.873], ["Ca", 0.0206, 0.2497, 0.8642], ["O", 0.5744, 0.8536, 0.8422], ["O", 0.2785, 0.911, 0.7873], ["O", 0.1602, 0.8244, 0.6587], ["O", 0.4646, 0.9625, 0.9636], ["O", 0.4105, 0.7558, 0.7786], ["O", 0.8504, 0.4747, 0.7083], ["O", 0.5812, 0.3229, 0.8823], ["O", 0.0363, 0.9309, 0.7947], ["O", 0.3361, 0.6488, 0.9612], ["O", 0.6586, 0.3296, 0.9614], ["O", 0.6676, 0.4493, 0.7625], ["Hf", 0.5758, 0.227, 0.7513], ["Hf", 0.6619, 0.491, 0.6932], ["O", 0.7047, 0.392, 0.8285], ["O", 0.3668, 0.326, 0.9179], ["O", 0.8107, 0.1432, 0.662], ["O", 0.5579, 0.6336, 0.9043], ["Hf", 0.2163, 0.1423, 0.7965], ["Ca", 0.947, 0.9221, 0.7381], ["Ca", 0.9562, 0.3418, 0.6913], ["O", 0.5047, 0.0697, 0.8446], ["O", 0.5345, 0.586, 0.7128], ["O", 0.2364, 0.498, 0.8986], ["O", 0.5168, 0.0877, 0.9121], ["Hf", 0.844, 0.8866, 0.814], ["O", 0.3427, 0.6604, 0.6587], ["O", 0.2348, 0.0176, 0.9107], ["O", 0.6678, 0.3614, 0.6599], ["Hf", 0.8069, 0.3977, 0.8675], ["Hf", 0.5234, 0.2721, 0.9265], ["Hf", 0.6705, 0.537, 0.8026], ["O", 0.3818, 0.0336, 0.7314], ["O", 0.3316, 0.5647, 0.8424], ["O", 0.0067, 0.0143, 0.9627], ["O", 0.6774, 0.7216, 0.7825]]}, "definitions": "The barrier for holes is the channel's valence edge less the insulator's, and that for electrons is the insulator's conduction edge less the channel's. By our own rule, the glass's valence edge passes over one filled level for every 20 anions, which in oxides usually puts it 0.2 to 0.7 eV under the highest, and with nitrogen can put it further. Its conduction edge passes over up to as many empty levels that are spread over fewer than ten atoms.", "run_times": ["r²SCAN and HSE06 on the channel's crystal (8 atoms): 8 s on 16 vCPUs (Intel Xeon).", "melt, quench and vibrations of the glass with PET-MAD, 6 runs (99 atoms): 1,165 to 2,119 s each on 4 vCPUs (AMD EPYC, Intel Xeon).", "r²SCAN relaxation of the glass in the DFT code, 6 runs (99 atoms): 106 to 568 s each on 16 vCPUs (AMD EPYC, Intel Xeon).", "levels of the glass in the DFT code, once with HSE06 and twice with dielectric-dependent PBE0, 6 runs (99 atoms): 459 to 1,024 s each on 16 vCPUs (AMD EPYC, Intel Xeon).", "melt and quench of the insulator on the channel with PET-MAD, 10 runs (273 atoms): 563 to 1,640 s each on 16 vCPUs (AMD EPYC, Intel Xeon).", "r²SCAN relaxation of the stack in the DFT code, 10 runs (369 atoms): 246 to 694 s each on 16 vCPUs (AMD EPYC, Intel Xeon)."]}